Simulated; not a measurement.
{"formula": "Mg2Al2S5", "space_group": "P-3m1", "property": "point defect", "of": {"defect": "Be on Al's site"}, "method": {"name": "HSE06 supercell at one k-point, with the atoms held where r²SCAN+rVV10 left them after a search in PBEsol, and corrected for its size", "program": "VASP 6.6.1, with our DFT code for the band gap and the permittivities, and pydefect 0.10.1 for the correction", "known_error": "Only two deep acceptors' levels were checked, which were 0.06 and 0.13 eV deeper than measured; it binds localised holes less deeply than our study in r²SCAN, by up to 2 eV in the widest gaps."}, "notes": ["Charges from +1 to −1 were calculated, in a supercell of 63 atoms whose images lie 9.7 Å apart. There, at one mean-value k-point, away from Γ, VASP relaxed ten defect structures with PBEsol, and then, with r²SCAN+rVV10, the best at each charge that the defect held. A relaxation stops, often at its first step in the second functional, once it is predicted to gain under 4 meV more in the first or 8 meV in the second, and that gain is counted. One that runs out of steps may have up to 50 meV left. The size correction (after Kumagai and Oba) uses a static permittivity of 6.6 to 9.6 by axis.", "Only the nearest neighbours are listed, so longer bonds may be left out.", "The remaining notes are on the crystal's structure and ground state.", "The gap in r²SCAN+rVV10 is typically 20 to 30% too narrow, by our tests."], "caution": "Some of these results are doubtful; see the notes after them.", "structure": {"cell": {"a": 3.683, "c": 15.205}, "sites": [["Mg", "2d", "1/3", "2/3", 0.0992], ["Al", "2d", "1/3", "2/3", 0.6692], ["S", "1a", 0, 0, 0], ["S", "2d", "1/3", "2/3", 0.3934], ["S", "2d", "1/3", "2/3", 0.811]], "relaxed_in": "r²SCAN+rVV10", "starting_structure": "a calculated one, made by putting other elements into a structure from the Materials Project or the Crystallography Open Database and relaxing it with the learned potential PET-OMat"}, "values": {"host_band_gap_eV": 2.94, "stable_charges": [0, -1], "further_charges_may_be_stable": true, "transition_levels": [{"charges": "0/-1", "above_valence_band_eV": null, "below_conduction_band_eV": null}]}, "ground_state": {"method": "r²SCAN+rVV10", "program": "our DFT code", "energy_above_hull_meV_per_atom": 29, "magnetic_order": "none"}, "notes_on_the_results": {"notes": ["VASP then ran HSE06 on two of the defect's structures and on the perfect cell, with the atoms held. Those are the states that were stable in r²SCAN or might become so, and the hybrid hasn't tested any other charge. The valence-band top is the perfect cell's highest level, moved by r²SCAN's step from its k-point to the true top, and the gap of 2.9 eV is HSE06's by our DFT code.", "As the Fermi level rises through the gap, the defect's charge goes from 0 to −1. (0/−1) isn't settled: at a charge of 0, the study in r²SCAN, with self-interaction taken out, traps its hole, and the hybrid binds it less than that study does, and by under 0.6 eV if at all, on a structure from that study. It isn't known whether the defect can turn positive.", "Counting from the valence-band top, the study from r²SCAN+rVV10's energies, in the same gap, has (0/−1) at 0.74 eV. That study's energy at a charge of 0 isn't plain r²SCAN's, whose self-interaction tends to spread a carrier. The trapped hole's energy is taken from its orbital, as calculated in the same structure without that carrier.", "At a charge of −1, it has 4 S at 2.00 to 2.24 Å, where Al had 4 S at 2.16 to 2.33 Å.", "With self-interaction taken out, the study in r²SCAN traps a hole 0.74 eV from the valence-band top, at a charge of 0. Methods can differ by half an eV or more on such a carrier, even on one structure.", "These further numbers aren't settled. A state at a charge of 0 isn't counted, since a carrier is bound less than in r²SCAN with its self-interaction taken out. If it is counted, then by HSE06's own states, at 0 and −1, (0/−1) lies 0.28 eV above the valence-band top.", "No starting structure put a second hole into the first one's distortion, so a state with two may lie lower than any here, which would deepen its level or add one.", "HSE06 often makes so wide a gap too narrow, by a few tenths of an eV or, in the widest, by over 2 eV, so levels may lie further from one edge or both than is given, and one just inside the true gap may be missed."]}, "run_times": {"this_property": ["Our DFT code, r²SCAN single point, 2 runs (9 atoms): 6 s (300 k-points) and 8 s (72 k-points) on 4 vCPUs (AMD EPYC).", "Our DFT code, r²SCAN single point with band energies, 2 runs (9 atoms, 72 k-points): 7 s (bands at 26 k-points) and 11 s (bands at 74 k-points) on 4 vCPUs (AMD EPYC).", "Our DFT code, HSE06 single point with band energies (9 atoms, 72 k-points, bands at 1 k-point): 22 s on 16 vCPUs (AMD EPYC).", "Our DFT code, r²SCAN single point with band energies (9 atoms, 144 k-points, bands at 4 k-points): 6 s on 4 vCPUs (Intel Xeon 6975P-C).", "Our DFT code, r²SCAN DFPT Γ-point phonons, permittivity and Born charges with their ground state (9 atoms, 144 k-points, further k-points of its own for the field's response): 74 s on 4 vCPUs (Intel Xeon 6975P-C).", "pydefect, finite-size charge corrections, 15 runs: 2 to 4 s each on 4 vCPUs (AMD EPYC), summing to 36 s.", "Its runs, timed or not, include those on the perfect crystal, and the semilocal search for the defect's structures."]}}